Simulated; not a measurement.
{"formula": "LaYSc2In4", "space_group": "R-3m", "property": "relaxed structure and formation energy", "method": {"name": "r²SCAN", "program": "dft", "known_error": "On alloys and other crystals with few anions or none in our tests, it missed measured formation enthalpies by 0.05 eV per atom and volumes by 1.5% on average. Its competing phases and elements may have used any of our builds. Put on one zero, their energies agreed within 0.13 meV per atom in nine of ten, but about one magnetic run in fifty ended in another state."}, "notes": ["A learned potential took the relaxation's first steps, and DFT finished it. No distortion of lower symmetry was looked for, except any that an order of spins or orbitals brings, so the crystal may be unstable against one.", "The hull is built from a list of measured and predicted phases of these elements, in the same method. Most of those were relaxed by a learned potential and then loosely by DFT, which in a few left the potential's cell as it was.", "In our tests the cohesive energies of 22 transition metals missed by 0.4 eV per atom on average, and a compound carries its elements' errors in proportion.", "The states at the Fermi level are averaged over about 0.1 eV.", "A label such as In1 counts that element's sites, in the structure's order.", "Our list of phases has no other structure of this formula, so none was compared."], "values": {"formation_energy_eV_per_atom": -0.529, "energy_above_hull_meV_per_atom": 77, "cohesive_energy_eV_per_atom": 3.74, "band_gap_eV": 0.0, "states_at_fermi_level_per_eV_per_atom": 0.6, "unenhanced_sommerfeld_coefficient_mJ_per_K2_per_mol_of_atoms": 1.41, "density_g_per_cm3": 6.29, "volume_Å3_per_atom": 25.62, "magnetic_order": "none", "dimensions_of_bonding": 3, "is_polar": false, "nearest_neighbours_Å": {"Sc–In": 3.14, "Y–In": 3.15, "La–In": 3.24}, "neighbours": {"La": "8 In (6 at 3.24 and 2 at 3.29 Å) and 6 Sc at 3.72 Å", "Y": "8 In (2 at 3.15 and 6 at 3.19 Å) and 6 Sc at 3.71 Å", "Sc": "8 In at 3.14 to 3.30 Å, 3 Y at 3.71 Å and 3 La at 3.72 Å", "In1": "4 Sc (1 at 3.14 and 3 at 3.24 Å), 3 Y at 3.19 Å, 1 La at 3.29 Å and 6 In (3 at 3.64 and 3 at 3.71 Å)", "In2": "1 Y at 3.15 Å, 4 Sc (3 at 3.20 and 1 at 3.30 Å), 3 La at 3.24 Å and 6 In (3 at 3.71 and 3 at 3.80 Å)"}, "lowest_mixture_of_other_formulas": [{"formula": "Y2Sc3In4", "space_group": "Pnma", "share_of_atoms": 0.562, "formation_energy_eV_per_atom": -0.575, "structure_is_by_analogy": true}, {"formula": "La3In5", "space_group": "Cmcm", "share_of_atoms": 0.25, "formation_energy_eV_per_atom": -0.686, "structure_is_by_analogy": true}, {"formula": "ScIn", "space_group": "P4/mmm", "share_of_atoms": 0.125, "formation_energy_eV_per_atom": -0.556, "structure_is_from": "the Materials Project"}, {"formula": "LaIn", "space_group": "I4/mmm", "share_of_atoms": 0.062, "formation_energy_eV_per_atom": -0.66, "structure_is_from": "our own calculations"}], "energy_above_that_mixture_meV_per_atom": 77}, "structure": {"cell": {"a": 5.251, "c": 25.75}, "sites": [["La", "3a", 0, 0, 0], ["Y", "3b", 0, 0, 0.5], ["Sc", "6c", 0, 0, 0.2497], ["In", "6c", 0, 0, 0.1277], ["In", "6c", 0, 0, 0.3778]], "relaxed_in": "r²SCAN", "before_relaxation": {"source": "a calculated one from the Alexandria database", "space_group": "R-3m", "cell": {"a": 5.258, "c": 25.875}, "sites": [["La", "3a", 0, 0, 0], ["Y", "3b", 0, 0, 0.5], ["Sc", "6c", 0, 0, 0.2497], ["In", "6c", 0, 0, 0.1273], ["In", "6c", 0, 0, 0.3776]]}}, "notes_on_the_results": {"notes": ["The formation energy is relative to double hcp La, hcp Y (ferromagnetic in r²SCAN, unlike the real metal; the moments lower that metal by about 40 meV per Y atom), hcp Sc (ferromagnetic in r²SCAN, unlike the real metal; the moments lower that metal by about 40 meV per Sc atom) and tetragonal In.", "No lower state came from starting with parallel or opposed spins."]}, "run_times": {"relaxation_and_ground_state": ["The learned potential PET-MAD, first guess at the structure, which DFT may not use (8 atoms): 12 s on 4 vCPUs (AMD EPYC).", "r²SCAN single point, 8 runs (8 atoms): from 11 s (196 k-points, light settings) to 28 s (49 k-points, spin-polarised) on 4 vCPUs (Intel Xeon), summing to 2.5 min.", "r²SCAN single point, 4 runs (16 atoms, spin-polarised, light settings): from 20 s (98 k-points) to 61 s (100 k-points) on 16 vCPUs (Intel Xeon), summing to 2.3 min.", "r²SCAN relaxation (8 atoms, 196 k-points, 5 steps): 26 s on 4 vCPUs (Intel Xeon).", "r²SCAN single point with band energies (8 atoms, 256 k-points, bands at 150 k-points): 12 s on 16 vCPUs (Intel Xeon).", "Together these used 53 vCPU-minutes."]}}